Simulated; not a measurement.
{"formula": "Sc7Ir2Te2", "space_group": "Imm2", "property": "optical response and colour of a metal", "method": {"name": "r²SCAN", "program": "dft", "known_error": "In our tests on 21 metals, its reflectance near 633 nm missed the measured one by 4 percentage points in the median, but by 19 to 28 in copper, TiN and AuAl₂, and in an earlier test by 38 in VN."}, "notes": ["The spectrum is that of independent particles, without local fields or spin–orbit coupling. The free electrons' damping isn't calculated, but taken as 0.1 eV. The transitions between bands are smeared by 0.1 eV, and their lifetimes, which would smooth peaks and dips, are left out.", "A reflectance is a flat surface's at normal incidence, and the colour is that of its mirror reflection in daylight. They and ε are means over polarisations. The film is free-standing and has that mean ε, and the sunlight is AM1.5G. The sphere is far smaller than the wavelength, and a value for a range is a mean over photon energy. The dip is the lowest clear local minimum from 390 to 750 nm, and its place is only rough.", "The lowest plasmon is taken as the first energy at which ε₁ rises through zero with an ε₂ under 2, or under 5 if that zero is sharp. The strongest peak of energy loss can lie far higher. Over 8 eV ε₁ often grazes zero, so the plasmon can be many eV wide, and another zero could have counted. Its energy hasn't been tested against measurement."], "values": {"unscreened_plasma_energy_of_free_electrons_eV": 1.4, "least_unscreened_plasma_energy_over_polarisations_eV": 0.58, "polarisation_of_plasmon_and_onset": "along a", "lowest_plasmon_eV": 14.89, "interband_onset_eV": null, "reflectance_percent": {"450 nm": 37, "550 nm": 39, "633 nm": 43, "650 nm": 43}, "permittivity_at_633_nm": {"ε1": 2.7, "ε2": 12}, "dip_in_reflectance": {"wavelength_nm": 490, "reflectance_percent": 35}, "interband_ε2": {"0.5 eV": 46, "0.75 eV": 36, "1 eV": 32, "1.25 eV": 25, "1.5 eV": 18, "2 eV": 12, "3 eV": 11, "5 eV": 7.9}, "colour_CIELAB": {"L*": 69, "a*": 4, "b*": 2, "C*": 5}, "sunlight_absorbed_by_an_opaque_piece_percent": 52, "daylight_through_a_10_nm_film_percent": 39, "width_of_hyperbolic_range_eV": 0.0, "absorption_of_a_small_sphere_in_water_um2_per_um3": {"400 to 700 nm": 15, "700 to 1350 nm": 6.6}, "mean_interband_ε2_from_800_to_2500_nm": 31}, "structure": {"cell": {"a": 3.781, "b": 14.469, "c": 8.878}, "sites": [["Sc", "2a", 0, 0, 0], ["Sc", "4d", 0, 0.1334, 0.4156], ["Sc", "4d", 0, 0.3123, 0.6353], ["Sc", "4d", 0, 0.3553, 0.2708], ["Ir", "4d", 0, 0.2342, 0.938], ["Te", "2a", 0, 0, 0.6625], ["Te", "2b", 0, 0.5, 0.7623]], "relaxed_in": "r²SCAN", "starting_structure": "a calculated one, made by putting other elements into a structure from the Materials Project or the Crystallography Open Database and relaxing it with the learned potential PET-OMat"}, "ground_state": {"method": "r²SCAN", "program": "dft", "energy_above_hull_meV_per_atom": 6, "magnetic_order": "none"}, "notes_on_the_results": {"notes": ["The free electrons' plasma energy is 1.40 eV (2.1 along a, 0.6 along b and 1.1 along c). The plasmon is given for light polarised along a, where the crystal conducts best. That polarisation's ε₁ first rises through zero at 0.26 eV, but with an ε₂ of 90 that is too damped to count as a plasmon. The lowest zero that is sharp, or has little loss, is the plasmon at 14.89 eV.", "Up to 8 eV, the mean ε₂ of the transitions between bands has a local peak of 16 at 3.5 eV. For light polarised along a, the ε₂ of the transitions between bands is already over 1 at 0.3 eV, the lowest energy that is looked at, so no onset is given. A clear window, in which it stays under 1 just above the plasmon, is looked for only where the plasmon lies under 5 eV.", "At 633 nm, depending on the polarisation, it reflects 43% along a, 38% along b and 47% along c, a contrast of 9 points.", "The absorption of a small sphere of it in water has no strong, clear peak between 0.5 and 5 eV, but rises to 61 μm² per μm³ by 5 eV. The sphere's plasmon needs ε₁ near −3.5 and a small ε₂.", "From 1.11 eV to 1.85 eV, ε₁ is negative for one polarisation and positive for another, and that is the widest of several such stretches. But to count as hyperbolic it has to be larger in size than ε₂ in both, and no such range is 0.05 eV wide. Within that stretch it comes nearest at 1.53 eV, where ε is −5.9 + 18i along a, 5.0 + 15i along b and −1.4 + 18i along c."]}, "run_times": {"this_property": ["r²SCAN single point with independent-particle optics (11 atoms, 225 k-points, 187 bands, k·p interpolation between the k-points): 2.5 min on 4 vCPUs (AMD EPYC)."]}}